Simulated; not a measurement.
{"formula": "Co3Ir5", "space_group": "Cmmm", "property": "magnetic moments under pressure", "method": {"name": "r²SCAN, from cells of slightly less and more volume with the shape and atoms relaxed, at 0 K", "program": "dft", "known_error": "In our tests of r²SCAN on three strongly magnetic metals, the net moment's fall with pressure was within 12% of the measured one in two of them, but three times too small in YFe₂, and in 29 crystals whose d ln m/d ln V was 1 or more, another meta-GGA found no magnetic order in half, and typically differed by a factor of two in the rest."}, "notes": ["The values leave out spin–orbit coupling.", "The remaining notes are on the crystal's structure and ground state.", "r²SCAN puts the magnetic metals Cr, Fe and Co too low in energy beside many of their compounds, so one that has been made can seem unstable, most of all where that element is among its competing phases.", "r²SCAN can give a metal moments that are too large, or that the real one lacks, and can choose the wrong order."], "caution": "The crystal's structure or ground state is in some doubt; see the notes after the results.", "values": {"log_moment_slope_with_log_volume": 1.31, "hydrostatic_bulk_modulus_GPa": 279}, "structure": {"cell": {"a": 7.336, "b": 7.609, "c": 3.774}, "sites": [["Co", "2a", 0, 0, 0], ["Co", "4j", 0, 0.256, 0.5], ["Ir", "2b", 0.5, 0, 0], ["Ir", "4e", 0.25, 0.25, 0], ["Ir", "4h", 0.2423, 0, 0.5]], "relaxed_in": "r²SCAN", "starting_structure": "a calculated one from the Alexandria database"}, "ground_state": {"method": "r²SCAN", "program": "dft", "energy_above_hull_meV_per_atom": 61, "magnetic_order": "antiferromagnetic"}, "notes_on_the_results": {"notes": ["With 2% less and more volume (steps of 0.02 in ln V), and the shape and atoms relaxed, in the same magnetic order, the pressure changes by +5.81 and −5.35 GPa, which is a bulk modulus of 279 GPa. Each 1% of volume changes a by 0.32%, b by 0.34% and c by 0.35%.", "The integral of the spin density's size, which is 0.87 μB per atom, changes by −2.83% when squeezed and by +2.40% when stretched, so d ln m/d ln V is 1.31.", "The remaining notes are on the crystal's structure and ground state.", "Another structure of this formula, one from Alexandria in space group C2/c, lies 18 meV per atom below the crystal.", "In its magnetic order, a distortion shifts atoms by up to 0.02 Å, which is averaged out in the structure that is given."]}, "run_times": {"this_property": ["r²SCAN relaxation in a fixed cell, 7 runs (16 atoms, 500 k-points, spin-polarised): from 45 s (1 step) to 3.9 min (4 steps) on 16 vCPUs, summing to 13 min."]}}